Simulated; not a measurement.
{"property": "core-level binding energies and their shifts (XPS)", "molecule": "HCHO", "molecule_name": "formaldehyde", "structure_from": "One conformer of a single free molecule, which r²SCAN+rVV10 in our DFT code relaxed from the learned potential OrbMol's. Some such vapours are largely dimers, and some of these compounds may never have been made.", "series": ["Core levels of aldehydes and ketones, as free molecules, changing the groups on the carbonyl"], "definition": "A binding energy is the energy that takes one electron out of that atom's core shell, with the other electrons relaxed and the nuclei held, as in the main line of an X-ray photoelectron spectrum (XPS). It counts from the vacuum level. A shift is this line less the other, so that a positive one is a higher binding energy. Its initial-state part is the change in the depth of the shell's Kohn–Sham level without a hole, and its final-state part is the rest, which is negative where the hole is better screened. Satellites, multiplets and vibrations are left out.", "method": "Plane-wave PAW DFT in VASP 6.6.1, in r²SCAN, HSE06, RPBE and PBEsol, all on that one structure, with a cutoff of 450 eV, real-space projectors, Gaussian smearing of 0.05 eV and a cube 13 Å wide, with the Coulomb kernel cut off. The PAW files are C, O and H. Each energy is the difference of two self-consistent total energies, with and without the hole (ΔSCF). The hole is spherical and has no spin, and the rest of the core is frozen. The runs have no spin. The electron leaves the molecule. With a hole the bands' fillings are held, with few or no empty bands, so VASP's warnings of too few bands and of their order are expected. The energy is minimised until a step gains under 3 meV, or for at most 40 steps (twice, if those still gain over 30), in PBEsol from the ground state's orbitals, and then in each other functional from the last one's. That aims at the state which grows out of the ground state, though where the hole pulls an empty level down, electrons can drift into it. Charges are Bader's, from critic2, and count the hole's own. They're only a rough guide to a shift, since a hole makes its atom's basin swell, and the border between two atoms of one element moves easily.", "scale": "The calculation gives only differences, so each functional is made to match one measured line of each element, which no shift depends on: C 1s at 290.84 eV in CH4 gas (as given by Wang and Chong, 2025); O 1s at 539.9 eV in H2O gas (as given by Ozaki et al., 2016).", "known_errors": "Our lab check was on free molecules. r²SCAN missed 90 measured shifts between two gases or two atoms of one by 0.14 eV on average, or 7% of their mean size (HSE06 by 0.16 eV, RPBE by 0.21 eV and PBEsol by 0.17 eV), and by 0.8 at most, and had the right sign in 86 of the 86 of 0.2 eV or more. That met our own marks. On the molecules by which we chose the PAW files, r²SCAN's shifts differed on average from those of all-electron PySCF, whose whole core relaxes, by 0.05 eV for C (1%; 10 molecules; 0.03 eV in the final-state part alone) and 0.03 eV for O (2%; 8 molecules; 0.05 eV in the final-state part alone). A line also depends on its structure: bonds 0.02 Å shorter moved one molecule's Hf 4f by 0.22 eV.", "second_code": "PySCF repeated the shifts on the same structures, also with a spherical hole that has no spin, but always in the line's own shell, and with the whole core relaxed. Its r²SCAN has all electrons, scalar relativity (X2C), and Dyall's triple-zeta basis, with its core functions on the hole's atom. That missed 84 of our check's measured shifts by 0.14 eV on average, or 7%, where VASP's r²SCAN missed them by 0.13. Its CCSD(T) correlates the valence of a Hartree–Fock state, in which our own script holds the hole as a fixed potential. It has no relativity, and def2-TZVP, which is uncontracted on the hole's atom. That missed 59 of our check's measured shifts by 0.07 eV on average, or 3%, where VASP's r²SCAN missed them by 0.10.", "lines": [{"line": "C 1s", "atom": "C1", "which_is": "C bonded to 2 H and O", "atoms_like_it_with_itself": 1, "bond_lengths_ang": {"H": [1.11, 1.11], "O": [1.2]}, "binding_energy_eV": {"r²SCAN": 294.64, "HSE06": 294.67, "RPBE": 294.47, "PBEsol": 294.59}, "shifts": [{"from": "free CH4's C bonded to 4 H", "eV": {"r²SCAN": 3.8, "HSE06": 3.83, "RPBE": 3.63, "PBEsol": 3.75}, "initial-state_part_in_r²SCAN_eV": 3.41, "final-state_part_in_r²SCAN_eV": 0.39}], "that_shift_in_PySCF": {"eV": {"r²SCAN": 3.77, "CCSD(T)": 3.69}}, "in_r²SCAN": {"bader_charge_without_and_with_the_hole_e": [1.04, 0.09]}}, {"line": "O 1s", "atom": "O2", "which_is": "O bonded to C", "atoms_like_it_with_itself": 1, "bond_lengths_ang": {"C": [1.2]}, "binding_energy_eV": {"r²SCAN": 539.44, "HSE06": 539.43, "RPBE": 539.46, "PBEsol": 539.61}, "shifts": [{"from": "free H2O's O bonded to 2 H", "eV": {"r²SCAN": -0.45, "HSE06": -0.47, "RPBE": -0.44, "PBEsol": -0.29}, "initial-state_part_in_r²SCAN_eV": 0.47, "final-state_part_in_r²SCAN_eV": -0.92}], "that_shift_in_PySCF": {"eV": {"r²SCAN": -0.45, "CCSD(T)": -0.37}}, "in_r²SCAN": {"bader_charge_without_and_with_the_hole_e": [-1.11, -0.57]}}], "agreement_of_the_functionals": {"shifts_whose_sign_they_agree_on": 2, "shifts_whose_sign_they_disagree_on": 0, "their_mean_span": "0.19 eV, or 9% of the shifts' mean size"}, "structure": {"about": "In Å. The atoms with lines are numbered.", "atoms": ["C1 0.00 0.00 0.00", "O2 1.15 -0.26 -0.20", "H -0.77 -0.79 0.11", "H -0.36 1.04 0.08"]}, "run_times": ["a molecule's ground state and core hole in PySCF, in r²SCAN, 2 runs (4 atoms): 10 to 14 s each on 16 vCPUs (Intel Xeon).", "a molecule's ground state and core hole in PySCF, in CCSD(T), 2 runs (4 atoms): 7 to 12 s each on 16 vCPUs (Intel Xeon)."]}